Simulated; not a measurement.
{"formula": "Hf2RuPdBi2", "space_group": "I-42d", "property": "effective masses", "method": {"name": "r²SCAN without spin–orbit coupling or phonons, as the bare bands' conductivity masses, averaged over each edge's carriers at 300 K", "program": "The DFT code and BoltzTraP2 26.3.1", "known_error": "We have no test on the edges of a gap that may lie between d levels, whose masses depend strongly on the functional."}, "notes": ["A carrier's mass is the harmonic mean over directions.", "The distance to the next band is the least at one k-point, among the states within 0.1 eV of the edge.", "A density-of-states mass gives the effective density of states at 300 K, and can lie under the conductivity mass where a band isn't parabolic.", "The remaining notes are on the crystal's structure and ground state.", "Without spin–orbit coupling, the gap in r²SCAN of a compound of Pb, Bi or Po can be far wider than the real one, as it is in PbTe and Bi₂Te₃."], "structure": {"cell": {"a": 6.424, "c": 12.797}, "sites": [["Hf", "8d", 0.2403, 0.25, 0.125], ["Ru", "4a", 0, 0, 0], ["Pd", "4b", 0, 0, 0.5], ["Bi", "8d", 0.7517, 0.25, 0.125]], "relaxed_in": "r²SCAN", "starting_structure": "a calculated one from the Open Quantum Materials Database"}, "values": {"electron_mass_mₑ": 0.17, "electron_masses_by_direction_mₑ": {"in the ab plane": 0.18, "along c": 0.17}, "electron_density_of_states_mass_mₑ": 0.14, "effective_density_of_conduction_states_at_300_K_per_cm3": 1.3e+18, "conduction_bottom_at": "Γ", "distance_to_the_next_conduction_band_eV": 0.56, "hole_mass_mₑ": 0.45, "hole_masses_by_direction_mₑ": {"in the ab plane": 0.46, "along c": 0.44}, "hole_density_of_states_mass_mₑ": 1.1, "effective_density_of_valence_states_at_300_K_per_cm3": 2.9e+19, "valence_top_at": "Γ", "distance_to_the_next_valence_band_eV": 0.0}, "ground_state": {"method": "r²SCAN", "program": "dft", "energy_above_hull_meV_per_atom": 31, "magnetic_order": "none"}, "run_times": {"this_property": ["r²SCAN single point with band energies (12 atoms, 5×5×5 k-mesh, bands at 27 k-points): 31 s on 4 vCPUs (AMD EPYC).", "r²SCAN single point with band energies, 5 runs (12 atoms, 5×5×5 k-mesh): from 29 s (bands at 132 k-points) to 64 s (bands at 320 k-points) on 16 vCPUs (AMD EPYC), summing to 4.0 min.", "BoltzTraP2, band interpolation and Boltzmann transport (12 atoms, 6 bands, 601 irreducible k-points): 13 s on 4 vCPUs (AMD EPYC).", "Together these used 66 vCPU-minutes."]}}